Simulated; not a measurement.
{"formula": "PbCu2O2", "space_group": "C2/c", "property": "relaxed structure and ground state", "method": {"name": "optB86b-vdW", "program": "VASP 6.6.1", "in_general": "The crystal is relaxed with density functional theory in VASP, a plane-wave PAW code, using optB86b-vdW, a nonlocal van der Waals functional, with spin. DFT starts from a learned potential's guess (PET-MAD or PET-OMat) where that lies near the starting structure, and from the starting structure too where the guess goes far. A few collinear magnetic orders are tried wherever a moment survives, and the relaxation keeps the starting symmetry unless such an order lowers it. All this is at 0 K, for perfectly ordered crystals, without zero-point energy, spin–orbit coupling or a Hubbard U. VASP gives the energies, forces and stresses, and our own optimiser moves the atoms and the cell, with the stress corrected for the finite cutoff.", "caveats": ["Spin–orbit coupling, which is left out, may narrow or close this gap. In our tests on 186 insulators with lead, pooled over methods from PBE and r²SCAN to hybrids and G₀W₀, it took 0.3 eV off the gap in the median, and up to 1.4."]}, "structure": {"cell": {"a": 8.147, "b": 8.284, "c": 6.09, "beta": 132.83}, "sites": [["Pb", "4e", 0, 0.3818, 0.25], ["Cu", "4a", 0, 0, 0], ["Cu", "4c", 0.25, 0.25, 0], ["O", "8f", 0.1752, 0.1808, 0.2117]], "relaxed_in": "optB86b-vdW", "starting_structure": "a measured one from the Crystallography Open Database", "before_relaxation": {"space_group": "C2/c", "cell": {"a": 8.222, "b": 8.289, "c": 6.015, "beta": 132.62}, "sites": [["Pb", "4e", 0, 0.3725, 0.25], ["Cu", "4a", 0, 0, 0], ["Cu", "4c", 0.25, 0.25, 0], ["O", "8f", 0.1708, 0.1833, 0.2101]]}}, "values": {"volume_Å3_per_atom": 15.07, "density_g_per_cm3": 8.07, "formation_energy_eV_per_atom": -0.777, "band_gap_eV": 0.59, "least_direct_gap_eV": 0.8, "magnetic_order": "none"}, "measured": ["Measured at an unlisted temperature: a = 8.222 Å, b = 8.289 Å, c = 6.015 Å and β = 132.62° (Szillat and Teske, Zeitschrift für anorganische und allgemeine Chemie 620, 1307, 1994; COD 1535315). The relaxed volume is 0.1% smaller. In the measured cell, the relaxed fractional coordinates put every atom within 0.08 Å of its measured place."], "notes_on_the_results": {"notes": ["Relaxed PbCu₂O₂: space group C2/c, 10 atoms in the primitive cell, 15.07 Å³ per atom, 8.07 g/cm³", "Neighbours: Pb has 4 O (2 at 2.31 and 2 at 2.49 Å) [PbO₄, all to one side, with angles of 79, 84, 88 and 156°]. Cu1 has 2 O at 1.85 Å (180° apart) and 2 Cu at 2.90 Å. Cu2 has 2 O at 1.85 Å (180° apart) and 2 Cu at 2.90 Å. O has 2 Cu at 1.85 Å (103° apart) and 2 Pb at 2.31 and 2.49 Å. The shortest Pb–Cu distance is 3.38 Å and Pb–Pb 3.62 Å.", "Formation energy: −0.777 eV per atom, from fcc Pb (space group Fm-3m), fcc Cu (space group Fm-3m) and O₂ molecules.", "Magnetism: no moments survive from a start with parallel spins.", "Band gap (optB86b-vdW): 0.59 eV, indirect, from a point near k = (0.29, 0.01, −0.44) to the zone-boundary point k = (0, 1, 0). The least direct gap is 0.80 eV, at the zone-boundary point k = (0, 1, 0). Spin–orbit coupling, which is left out, may narrow or close this gap. In our tests on 186 insulators with lead, pooled over methods from PBE and r²SCAN to hybrids and G₀W₀, it took 0.3 eV off the gap in the median, and up to 1.4. Here k is in the reciprocal axes of the conventional cell."]}, "run_times": {"this_calculation": ["VASP, optB86b-vdW single point, 3 runs (10 atoms): from 53 s (32 k-points, spin-polarised, light settings) to 98 s (128 k-points) on 16 vCPUs, summing to 4.0 min.", "The learned potential PET-OMat, finite-difference Hessian to precondition DFT's relaxation (10 atoms): 9 s on 4 vCPUs (Intel Xeon).", "VASP, optB86b-vdW relaxation (10 atoms, 4×4×4 k-mesh, 4 steps): 3.4 min on 16 vCPUs (Intel Xeon).", "VASP, optB86b-vdW single point with band energies (10 atoms, 5×5×5 k-mesh, bands at 338 k-points): 6.1 min on 16 vCPUs (AMD EPYC).", "Together these used 3.6 vCPU-hours."]}}